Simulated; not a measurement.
{"what": "Modifying a surface, as before an etch: added Cl, on bare Mo(110)", "coverage": "3 Cl atoms in the cell, which is 3.6 per nm², or 1/4 for each (1×1) cell of the unreconstructed face", "series": "The coverage changes, through 1, 3, 4, 6, 9 and 12 in the cell.", "method": "Plane-wave PAW DFT in our DFT code, with a smooth cutoff centred on 570 eV, a shifted 4×4 mesh, a dipole correction, and Gaussian smearing of 0.2 eV, extrapolated to zero. Slabs and gases were relaxed in r²SCAN+rVV10. RPBE and rev-vdW-DF2 are single points on the r²SCAN+rVV10 structures and lattice, and of those only rev-vdW-DF2 has dispersion. The cell keeps the untreated lattice, so a modified layer can be strained. Energies have no zero-point, thermal or spin–orbit terms, and none is a barrier. Each slab's energy had a search for lower electronic states, spin-polarised ones included. Each gas is the lowest of a few shapes, in each functional's own lowest spin, which needn't be the measured ground state.", "starting_surface": "Mo₆₀, over 83.9 Å². The slab was cut from the bulk crystal, with 5 atomic layers. The lowest 2 are held at the bulk's places.", "search": "Basin hopping with short anneals, on the learned potentials PET-MAD-XS and PET-MAD-S (1.6), which have no spin, tried 7,718 structures, with the added atoms on the surface, in its bonds and beneath it. The lowest structures with other added elements were also tried here, first on a learned potential. The surface's own atoms could move, but none was added or lost. A structure didn't count if a molecule had come off, if two like added atoms had bonded, if one lay among the held atoms, or if it stood over 6 Å above the starting top. DFT calculated 13 of them and relaxed 10, with PET-MAD-S choosing the optimiser's steps. DFT ranked them without spin, apart from the few that had a search for lower states. The lowest in this cell needn't be the real surface's form, nor one that it can reach.", "known_errors": "This kind's check against measurements passed for structures, and missed for energies and levels. In r²SCAN+rVV10, 25 bond lengths of adatoms on metals, Si and Ge were off by a mean 1.3% (0.03 Å), and the commonest site was right in all 30 layers, though for I on Ni(100) the lowest structure was a rebuilt one, and not the measured overlayer. It overbound H, O, Cl and I on metals by a mean 12% of the bond to the free atom (0.41 eV in 14 cases, against a mark of 8%), and by 28% in the four with a halogen. On those 14, rev-vdW-DF2 erred by 12% and RPBE by 5%. They take the lowest calculated coverage, which can be below the measured one. In r²SCAN+rVV10, eight changes of a work function, ionisation energy or electron affinity were off by a mean 38% (0.51 eV, against a mark of 25%), and 11 of 12 measured signs were right. The largest error was 87% (2.6 eV), for O on diamond, where the search found a rebuilt layer that the real surface needn't have. Against nine measured enthalpies of reactions among main-group gases, the bare electronic energies were off by a mean 2% (0.16 eV) in r²SCAN+rVV10, 8% in RPBE, 5% in rev-vdW-DF2 and 2% in HSE06. Against four of tungsten's fluorides, which also lack spin–orbit coupling, r²SCAN+rVV10 overbound by a mean 7% (0.9 eV). Removal energies haven't been checked against measurements, and aren't etch rates. They can jump by several eV between coverages, with how well the hole heals. Of about 1,600 whose remaining atoms another calculation also reached, a fifth were over 10% lower with the rest in its lowest known form. RPBE's removal energies can be far below the others'. In one test each on Si, TiN and HfO₂, relaxing the slabs in RPBE at its own volume raised them by 1, 5 and 19% (up to 0.65 eV), which closed under a fifth of that difference. A second search, twice as hard and from another seed, ended over 0.05 eV a cell above or below the first in 3 of 78 plain overlayers, and in 33 of 76 rebuilt layers. Those 33 differed by a median 3% of the mean reaction energy (0.04 eV), and four by over 10%. On the same structures and one k-point, VASP differed from our DFT code by a mean 0.7% in both 173 reaction energies (0.01 eV) and 100 removal energies (0.03 eV). We relaxed two coverages of F on this face again in r²SCAN+rVV10, on a slab with two more free layers. That moved their mean energies from F₂ by under 1%, and their changes of the work function by at most 0.07 eV (3%).", "lowest_structure_in_r²SCAN+rVV10": "The added atoms lie on the surface, and break none of its back bonds.", "reaction_energies_eV (negative is downhill)": [{"reaction": "1/2 Cl₂(g) → Cl(surface)", "mean_from_the_starting_surface": {"r²SCAN+rVV10": -3.29, "RPBE": -2.56, "rev-vdW-DF2": -3.03}, "methods_on_its_sign": "they agree", "mean_from_1_to_3_in_the_cell": {"r²SCAN+rVV10": -3.29, "RPBE": -2.56, "rev-vdW-DF2": -3.04}}, {"reaction": "Cl(g) → Cl(surface)", "mean_from_the_starting_surface": {"r²SCAN+rVV10": -4.6, "RPBE": -3.85, "rev-vdW-DF2": -4.45}, "methods_on_its_sign": "they agree"}, {"reaction": "HCl(g) → Cl(surface) + 1/2 H₂(g)", "mean_from_the_starting_surface": {"r²SCAN+rVV10": -2.33, "RPBE": -1.65, "rev-vdW-DF2": -2.17}, "methods_on_its_sign": "they agree"}], "taking_off_an_atom": {"about": "The energy to take one atom of the surface into the gas, alone or with ligands from within 5 Å. PET-MAD-S ranked up to 12 unlike atoms that have enough within that reach, mostly with only their own and the nearest others, and DFT relaxed what the easiest of those left behind. That had no further search, so each value is an upper bound on its reaction's energy in this cell. A lone atom was taken from a modified site. Bonds and moves are net changes, since a like atom can drop into the hole. Only these products were tried.", "from_this_surface": [{"leaves_as": "Mo(g)", "its_unpaired_electrons_in_r²SCAN+rVV10": 6, "energy_eV": {"r²SCAN+rVV10": 6.94, "RPBE": 6.39, "rev-vdW-DF2": 7.68}, "methods_on_the_sign": "they agree", "bonds_cut": {"Mo–Mo": 6, "Mo–Cl": 1}, "atoms_tried": 7, "largest_move_of_the_rest_Å": 0.27}], "from_the_starting_surface": [{"leaves_as": "Mo(g)", "its_unpaired_electrons_in_r²SCAN+rVV10": 6, "energy_eV": {"r²SCAN+rVV10": 7.62, "RPBE": 7.07, "rev-vdW-DF2": 8.24}, "methods_on_the_sign": "they agree", "bonds_cut": {"Mo–Mo": 6}, "atoms_tried": 1, "largest_move_of_the_rest_Å": 0.08}]}, "the_modified_layer": {"about": "All in r²SCAN+rVV10, as means over each group. For the surface's own atoms, two numbers are the values before and after the modification. Bonds are judged by distance. A back bond joins two of the starting surface's atoms, other than H and terminal groups, and counts as broken once it's 25% longer or another atom has gone into it. ICOHP (more negative for a stronger covalent bond, and not a bond energy) and the bond order ICOBI come from our DFT code's own, still provisional projection, and compare only between bonds of the same elements. Bader's charges are left out where their basins are in doubt. Löwdin's depend on the projection, and show only trends.", "added_atoms": [{"atoms": "3 Cl, bonded to 3 Mo", "height_over_those_Å": 1.92, "Bader_charge_e": -0.65, "Löwdin_charge_e": -0.24, "Cl–Mo": {"length_Å": 2.554, "range_Å": [2.49, 2.61], "ICOHP_eV": -2.03, "ICOBI": 0.29}}], "lowest_and_highest_added_atom_over_the_starting_top_Å": [1.94, 1.96], "mean_distance_to_the_nearest_like_added_atom_Å": {"Cl": 4.25}, "the_surface's_atoms": [{"atoms": "9 Mo, bonded to 1 Cl of the added atoms", "rise_Å": 0.04, "Bader_charge_e": [-0.07, 0.13], "change_of_Löwdin_charge_e": 0.09, "back_bonds_an_atom": {"before": 6.0, "kept": 6.0}, "kept_back_bonds": {"to": "Mo", "length_Å": [2.695, 2.711], "ICOHP_eV": [-2.27, -2.16], "ICOBI": [0.627, 0.588]}}], "broken_back_bonds_in_the_cell": 0}, "levels_eV": {"work_function_before_and_after": {"r²SCAN+rVV10": [4.66, 4.54], "RPBE": [4.38, 4.32], "rev-vdW-DF2": [4.78, 4.67]}, "its_change": {"r²SCAN+rVV10": -0.12, "RPBE": -0.06, "rev-vdW-DF2": -0.11}}, "other_structures": {"others_that_r²SCAN+rVV10_relaxed_to_within_0.01_to_0.2_eV_a_cell": 5}, "structure": {"about": "Relaxed in r²SCAN+rVV10, in Cartesian Å, and without its 36 deepest atoms.", "cell": [[10.428, 0.0, 0.0], [-3.792, 8.044, 0.0], [0.0, 0.0, 28.0]], "added": ["Cl 3.47 7.34 12.77", "Cl 6.47 4.73 12.76", "Cl 2.55 1.97 12.75"], "others": ["Mo 2.42 5.98 10.87", "Mo 6.57 0.75 10.86", "Mo 7.54 6.11 10.86", "Mo 1.88 3.44 10.85", "Mo 1.43 0.61 10.84", "Mo 7.14 3.29 10.84", "Mo 4.27 1.95 10.83", "Mo 5.19 7.41 10.81", "Mo 4.78 4.68 10.80", "Mo -0.46 4.69 10.78", "Mo -0.95 2.03 10.78", "Mo 0.02 7.29 10.77", "Mo 1.43 8.03 8.69", "Mo 0.48 2.66 8.69", "Mo 6.16 5.37 8.69", "Mo 2.85 1.35 8.69", "Mo 3.79 6.70 8.69", "Mo 8.52 4.04 8.69", "Mo 3.30 4.01 8.69", "Mo 8.06 1.34 8.68", "Mo 5.71 2.68 8.67", "Mo -1.41 6.72 8.67", "Mo -3.78 8.03 8.65", "Mo 0.94 5.34 8.65"]}, "run_times": ["r²SCAN+rVV10 relaxation of the starting surface in our DFT code, with other functionals' single points (60 atoms): 2,404 s on 16 vCPUs (AMD EPYC).", "r²SCAN+rVV10 relaxations of a gas in our DFT code, with other functionals' single points, 5 runs (1 to 2 atoms): 29 to 924 s each on 8 vCPUs (AMD EPYC).", "relaxations with the treatment undone, on the learned potential PET-MAD-S (1.6): 31 s on 32 vCPUs (AMD EPYC 9755).", "r²SCAN+rVV10 relaxations of the surfaces that products leave behind, in our DFT code, with other functionals' single points, 2 runs (59 to 62 atoms): 1,297 to 1,392 s each on 32 vCPUs (AMD EPYC).", "basin hopping on the learned potentials PET-MAD-XS and PET-MAD-S (1.6), 2 runs (63 atoms): 514 to 847 s each on 16 vCPUs (AMD EPYC).", "r²SCAN+rVV10 relaxations of a coverage's candidates in our DFT code, with other functionals' single points (63 atoms): 3,894 s on 32 vCPUs (AMD EPYC).", "relaxations with a learned potential, and not DFT (63 atoms): 1 s on one shared H100."]}